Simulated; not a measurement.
{"formula": "LaScTe3", "space_group": "Pnma", "property": "electric field gradients and quadrupole couplings", "method": {"name": "r²SCAN+rVV10", "program": "dft", "known_error": "In our tests on 74 crystals, 83 quadrupole couplings of various elements lay typically 10% from the measured ones, and within 25% four times in five, though small ones can be far off."}, "notes": ["The gradients are for atoms at rest. Vzz is the tensor's principal value of largest size. A coupling is the size of eQVzz/h, for the isotope's tabulated quadrupole moment Q (Stone, IAEA, INDC(NDS)-0833, 2021). A site's number counts its element's sites in the structure's order.", "Spin–orbit coupling is left out, which can move the gradients at and beside Te. In our tests it moved some heavy elements' by next to nothing, and Bi's in Bi₂Se₃ by over half.", "The remaining notes are on the crystal's structure and ground state.", "Without spin–orbit coupling, a narrow gap in r²SCAN+rVV10 of a compound of Sb, Te, Hg or Tl can be too wide as well as too narrow.", "With spin–orbit coupling a gap in r²SCAN+rVV10 is usually too narrow, so it needn't be nearer the real one than the gap without."], "caution": "The crystal's structure or ground state is in some doubt; see the notes after the results.", "structure": {"cell": {"a": 8.122, "b": 10.736, "c": 7.233}, "sites": [["La", "4c", 0.1159, 0.25, 0.4497], ["Sc", "4a", 0, 0, 0], ["Te", "4c", 0.4699, 0.25, 0.6372], ["Te", "8d", 0.1805, 0.5607, 0.6647]], "relaxed_in": "r²SCAN+rVV10", "starting_structure": "a guess, made by putting other elements into another crystal's structure, and relaxing or resizing it with learned potentials"}, "values": {"sites": {"La": {"Vzz_1e21_V_per_m2": -7.66, "asymmetry": 0.1, "isotope": "139La", "quadrupole_coupling_size_MHz": 38.2, "highest_NQR_line_MHz": 8.17}, "Sc": {"Vzz_1e21_V_per_m2": 1.41, "asymmetry": 0.25, "Vzz_axis": "at 87° to its shortest bond (to Te)", "isotope": "45Sc", "quadrupole_coupling_size_MHz": 7.51, "highest_NQR_line_MHz": 1.6}, "Te1": {"Vzz_1e21_V_per_m2": -5.15, "asymmetry": 0.05}, "Te2": {"Vzz_1e21_V_per_m2": -8.65, "asymmetry": 0.3}}}, "ground_state": {"method": "r²SCAN+rVV10", "program": "dft", "energy_above_hull_meV_per_atom": 2, "magnetic_order": "none"}, "notes_on_the_results": {"notes": ["The remaining notes are on the crystal's structure and ground state.", "Learned potentials relaxed some other structures of this formula and put them higher, and DFT didn't calculate them, so one may still be lower.", "The ground state's band edges weren't searched for again with spin–orbit coupling, so its gap with that may be too wide."]}, "run_times": {"this_property": ["r²SCAN+rVV10 single point with electric field gradients (20 atoms, 72 k-points): 16 s on 16 vCPUs (AMD EPYC)."]}}